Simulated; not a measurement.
{"step": "CH3CH2C(O)CHCCHCH* + O* → CH3CH2C(O)CHCCHC* + OH*", "face": "Ir(211)", "about": "Part of a network of reactions for the thermal atomic layer deposition of Ir on itself. The slab was cut from the crystal at rev-vdW-DF2's lattice (a = 3.859 Å), and is 8.5 Å thick, with its lowest 50% of atoms held. It has (111) terraces three atoms wide, between (100) steps. In rev-vdW-DF2's tests of this slab with Cl, CO and an adatom, a finer k-mesh than the energies' moved an energy of adsorption by up to 0.008 eV (0.4%), a wider cell (where the site was the same) by 0.009 eV (0.5%), and more held layers by 0.02 eV (1.2%), where the percentages are of those energies' mean size.", "method": "Plane-wave PAW DFT in our DFT code. rev-vdW-DF2 made the structures and vibrations, from starts that learned potentials proposed, and r²SCAN+rVV10, optB88-vdW and RPBE are single points on those structures. optB88-vdW is close kin to rev-vdW-DF2, so their agreement shows little, and RPBE has no dispersion, so it binds large fragments too weakly. A star marks what is adsorbed. Each fragment is alone in its cell on a clean face, where a film that grows is crowded and rough. Energies are electronic, with no zero-point energy unless they say so. The slab is Ir72, with its lowest 36 atoms held, in a cell of 1.09 nm² by 27.5 Å, with a dipole correction. Its k-mesh is 2×2 shifted for structures and 3×3 shifted for energies, which are extrapolated from a Gaussian smearing of 0.2 eV. Each energy had a search for lower electronic states. rev-vdW-DF2's also tested for a magnet, and the other methods have spin only where it found one. Wavenumbers are with the slab held still, so by the reduced mass the stretch of a bond to one of its atoms is too low, by up to about half where that atom is much the lighter. Reactants and products are each at their lowest found, and apart, from runs that aren't among those timed here. Atoms count as bonded within 1.22 times the sum of their covalent radii plus 0.1 Å, and hollows of different stacking aren't told apart.", "search": "The learned potential PET-MAD began 18 scans and 40 guesses with the bonds half made, and refined the lowest, which it also tried at 24 other places. Another learned potential climbed from 32 copies of the lowest tops. DFT tried 4 of the lowest paths, and a lower one may exist. Moves between sites and conformers are taken to be faster than the step. One calculator jumped between all these structures, which is the likely cause of any warning on its trajectory's energy.", "known_errors": ["Against 15 barriers of small molecules on Ru, Rh, Ir and NiAl, derived from measurements (three are those of functionals that match molecular beams, one of them RPBE), the mean absolute error was 0.41 eV (46% of the mean size) in rev-vdW-DF2, 0.50 (55%) in r²SCAN+rVV10, 0.35 (39%) in optB88-vdW and 0.16 (18%) in RPBE. On average rev-vdW-DF2 put the 7 from the gas 0.56 eV (77%) too low, the 5 splittings on the surface 0.29 eV (31%) too low and the 3 recombinations 0.28 eV (22%) too high. In rev-vdW-DF2, 29 differences between them of over 0.2 eV (0.87 on average) were 58% off, and 86% had the right sign. So rev-vdW-DF2 missed our pass mark (0.2 eV and 25%, with differences under 50% off and 85% right in sign). RPBE met it. Trends between faces are barely tested. No measured case had a halogen, a precursor or a large ligand, or was on Mo or a silicide.", "A random 162 steps were searched again on PET-MAD alone, about three times as hard and from another seed. In rev-vdW-DF2 its top was over 0.1 eV lower (about 14% of a typical barrier) in 24, and that much higher in 11. Only 10 of the lower ones were converged saddles that lead to the products, and those were at most 0.5 eV lower.", "As a test of the program alone, VASP made r²SCAN+rVV10 single points on the same structures for 1099 steps of smaller fragments without spin. Its barriers differed from our DFT code's by a mean 0.004 eV (0.6% of their mean size), and by at most 0.03."], "outcome": "The top is a saddle that was converged on DFT's forces, with a negative curvature along its mode. DFT relaxations from its two sides gave the structures before and after it. Those could stop at 0.05 eV/Å, so either may be a shelf and no true minimum.", "top_above_the_reactants_eV": {"rev-vdW-DF2": 1.66, "r²SCAN+rVV10": 1.66, "optB88-vdW": 1.82, "RPBE": 1.75, "range": "0.16 eV, 9% of their mean size (0.16 eV without RPBE)"}, "reaction_energy_eV": {"rev-vdW-DF2": 0.01, "r²SCAN+rVV10": -0.1, "optB88-vdW": 0.11, "RPBE": -0.01, "range": "0.21 eV, of values near zero (0.21 eV without RPBE)", "signs": "differ"}, "rates": {"about": "By transition-state theory, at kT/h over the highest in free energy of the top and the two sides, with no tunnelling, diffusion or count of equivalent paths. Where two fragments meet, a constant is per site, and is to be multiplied by both coverages. The adsorbate's atoms vibrate harmonically on a rigid slab, with imaginary modes and those under 50 cm⁻¹ raised to that, which understates the entropy of what is loosely bound.", "°C": [200, 300, 400], "forward": {"rev-vdW-DF2_zero_point_change_to_the_top_eV": -0.13, "rev-vdW-DF2_prefactor_over_the_top_at_300_°C_per_s": "5.7e+12", "log10_rate_constant_per_s": {"rev-vdW-DF2": [-3.5, -0.6, 1.4], "r²SCAN+rVV10": [-3.6, -0.7, 1.4], "optB88-vdW": [-5.2, -2.1, 0.2], "RPBE": [-4.5, -1.5, 0.7], "range": [1.7, 1.5, 1.2], "range_without_RPBE": [1.7, 1.5, 1.2]}}, "backward": {"rev-vdW-DF2_zero_point_change_to_the_top_eV": -0.15, "rev-vdW-DF2_prefactor_over_the_top_at_300_°C_per_s": "4.5e+12", "log10_rate_constant_per_s": {"rev-vdW-DF2": [-3.3, -0.5, 1.5], "r²SCAN+rVV10": [-4.5, -1.5, 0.6], "optB88-vdW": [-4.0, -1.1, 1.0], "RPBE": [-4.6, -1.6, 0.6], "range": [1.3, 1.1, 0.9], "range_without_RPBE": [1.2, 1.0, 0.9]}}}, "in_rev-vdW-DF2": {"apart": {"CH3CH2C(O)CHCCHCH*": "C to 2 Ir (×2); C to 1 Ir (×2); O to 1 Ir", "O*": "O to 2 Ir", "CH3CH2C(O)CHCCHC*": "C to 3 Ir; C to 1 Ir (×2); C to 2 Ir; O to 1 Ir", "OH*": "O to 2 Ir"}, "along_the_path": {"before": {"eV_against_the_top_on_the_structures_mesh": -0.79, "parting_C1–H2_Å": 1.09, "forming_H2–O17_Å": 2.2, "bonded": "C to 2 Ir (×2); C to 1 Ir (×2); O to 1 Ir; O to 2 Ir"}, "top": {"eV_against_the_top_on_the_structures_mesh": 0.0, "parting_C1–H2_Å": 1.28, "forming_H2–O17_Å": 1.28, "bonded": "C to 3 Ir; C to 1 Ir (×3); C to 2 Ir; O to 1 Ir; O to 2 Ir"}, "after": {"eV_against_the_top_on_the_structures_mesh": -0.82, "parting_C1–H2_Å": 2.69, "forming_H2–O17_Å": 0.98, "bonded": "C to 3 Ir; C to 1 Ir (×3); C to 2 Ir; O to 1 Ir; O to 2 Ir"}}, "at_the_top": {"bonds_to_the_slab_Å": {"C1–Ir(s)": [2.02, 2.15, 2.26], "C3–Ir(s)": [2.15], "C5–Ir(s)": [2.07, 2.41], "C6–Ir(s)": [2.18], "C8–Ir(s)": [2.45], "O9–Ir(s)": [1.99], "O17–Ir(s)": [1.99, 2.03]}, "own_bonds_Å": {"C1–H2": 1.28, "C1–C3": 1.45, "C3–C5": 1.46, "C5–C6": 1.45, "C6–C8": 1.44, "C8–O9": 1.33, "C8–C10": 1.51, "C10–C13": 1.54}, "bader_charge_e": -1.41, "bader_charges_e": {"C1": -0.45, "C3": -0.08, "C5": -0.16, "C6": -0.11, "C8": 0.59, "O9": -1.0, "C10": 0.06, "C13": 0.03, "O17": -0.83}, "work_function_eV": {"clean": 5.53, "with_it": 4.84}, "d_band_centre_of_the_bonded_atoms_when_clean_eV": -2.08, "largest_move_of_a_slab_atom_Å": 0.18, "wavenumbers_cm-1": "1254i 35 46 93 141 179 200 242 306 310 342 374 415 445 454 471 522 533 563 591 646 672 777 836 843 873 951 1020 1042 1047 1095 1127 1133 1170 1216 1241 1287 1309 1322 1356 1391 1424 1445 1456 2946 2951 2989 3002 3009 3017 3033", "structure_Å": "C1 0.00 0.00 0.32; H2 -0.88 -0.60 1.03; C3 0.87 0.70 1.24; H4 0.42 1.21 2.10; C5 2.32 0.61 1.15; C6 3.02 1.57 2.00; H7 2.39 2.20 2.64; C8 4.43 1.76 2.17; O9 5.31 0.77 2.01; C10 4.93 2.94 2.97; H11 4.18 3.74 2.95; H12 5.83 3.33 2.46; C13 5.28 2.53 4.40; H14 5.66 3.39 4.96; H15 4.39 2.15 4.93; H16 6.04 1.74 4.41; O17 -1.62 -1.59 1.37; Ir(s) 0.60 -1.08 -1.29; Ir(s) -1.55 0.68 -1.17; Ir(s) 0.93 1.67 -0.67; Ir(s) 3.08 -0.20 -0.59; Ir(s) 3.43 2.44 0.05; Ir(s) 5.56 0.64 0.04; Ir(s) -3.05 -1.15 0.06; Ir(s) -0.87 -2.95 0.08"}}, "run_times": ["a search for a fragment's poses with the learned potential PET-MAD (88 atoms): 790 s on 16 vCPUs (Intel Xeon).", "a search for a step's saddles with the learned potential PET-MAD (89 atoms): 1,644 s on 16 vCPUs (AMD EPYC).", "rev-vdW-DF2 search for a saddle and its ends in our DFT code, with the learned potential PET-MAD choosing the steps, 2 runs (89 atoms): 485 to 935 s each on 16 vCPUs (AMD EPYC).", "rev-vdW-DF2 relaxation of a slab in our DFT code (72 atoms): 37 s on 16 vCPUs (AMD EPYC).", "rev-vdW-DF2 single point on a slab in our DFT code, with a search for lower electronic states, 3 runs (72 to 89 atoms): 43 to 1,218 s each on 16 vCPUs (AMD EPYC, Intel Xeon).", "r²SCAN+rVV10 single point on a slab in our DFT code, with a search for lower electronic states, 2 runs (72 to 89 atoms): 275 to 302 s each on 16 vCPUs (AMD EPYC).", "optB88-vdW single point on a slab in our DFT code, with a search for lower electronic states, 2 runs (72 to 89 atoms): 76 to 158 s each on 16 vCPUs (AMD EPYC, Intel Xeon).", "RPBE single point on a slab in our DFT code, with a search for lower electronic states, 2 runs (72 to 89 atoms): 53 s each on 16 vCPUs (AMD EPYC).", "searches for saddles and their ends with a learned potential, and not DFT (89 atoms): 31 s on one shared H100.", "rev-vdW-DF2 force constants of an adsorbate by finite differences in our DFT code, 3 runs (89 atoms): 571 to 2,194 s each on 16 vCPUs (AMD EPYC, Intel Xeon)."]}